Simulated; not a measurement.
{"formula": "Co5ZnGe3", "space_group": "P6_3/mcm", "property": "orbital make-up of the electronic states", "method": {"name": "r²SCAN, with Löwdin's projections of the states", "program": "our DFT code", "known_error": "In our tests on 61 crystals, our DFT code and VASP agreed within 0.05 eV on a centre and 1 point on a share nine times in ten, but another choice of orbitals often changes a share by 10 to 60% of itself, and typically moves a centre by 0.1 eV, or by 0.3 for an early metal's d and 0.7 for a metal's p."}, "notes": ["Our DFT code projects the states on free atoms' orbitals, made orthogonal by Löwdin's method, and our own script averages over energy, so counts and shares are approximate.", "A shell's centre is the mean energy of the middle 80% of its filled states, over all its element's atoms, and its marks are the means around their 10% and 90% points. Its count includes its share of the bonds, so a formally empty shell has one too.", "In our tests against measurement (in arXiv:1505.05245 and arXiv:2007.11150), r²SCAN put the d states of Zn and Cd 1.6 to 3.2 eV too high.", "Energies are from the Fermi level, and states are counted down to −12 eV, or −17 for Zn 3d, Ge 4s and Ge 4p. A shell may have gaps between its marks, so its centre is a mean and needn't be a level. Weight in a distant band can pull a mark far out, and the centre too.", "Densities of states are of both spins, and are converged to about 5%, except beside narrow peaks and in dips. Those at the Fermi level are averaged over about 0.1 eV, so beside a steep edge they take in its tail.", "The rest of the states lies in shells that aren't named, such as most elements' outer s, or in no orbital, as between the atoms. Most metals' empty p shells aren't projected on, so their neighbours' counts and shares take in part of that weight.", "The remaining notes are on the crystal's structure and ground state.", "r²SCAN puts the magnetic metals Cr, Fe and Co too low in energy beside many of their compounds, so one that has been made can seem unstable, most of all where that element is among its competing phases.", "r²SCAN can give a metal moments that are too large, or that the real one lacks, and can choose the wrong order."], "values": {"filled_shells": {"Co 3d": {"electrons_per_atom": 8.0, "centre_eV": -2.15, "lower_mark_eV": -4.4, "upper_mark_eV": -0.7}, "Zn 3d": {"electrons_per_atom": 9.9, "centre_eV": -8.21, "lower_mark_eV": -8.8, "upper_mark_eV": -7.5}, "Ge 4s": {"electrons_per_atom": 1.4, "centre_eV": -10.02, "lower_mark_eV": -12.1, "upper_mark_eV": -5.5}, "Ge 4p": {"electrons_per_atom": 3.2, "centre_eV": -4.77, "lower_mark_eV": -8.3, "upper_mark_eV": -2.0}}, "states_at_the_fermi_level_per_eV_per_atom": 0.44, "mean_states_per_eV_per_atom_in_ranges_from_the_fermi_level": {"−1.5 to 0 eV": 1.05, "−0.3 to 0 eV": 0.42, "0 to 0.3 eV": 0.48, "0 to 1.5 eV": 0.53}, "shares_at_the_fermi_level_percent": {"Co 3d": 80, "Ge 4p": 11, "Ge 4s": 2, "the rest": 7}, "states_at_the_fermi_level_per_eV_per_atom_of_its_element": {"Co 3d": 0.63, "Zn 3d": 0.004, "Ge 4s": 0.021, "Ge 4p": 0.14}}, "structure": {"cell": {"a": 7.054, "c": 4.922}, "sites": [["Co", "4d", "1/3", "2/3", 0], ["Co", "6g", 0.2985, 0, 0.25], ["Zn", "2b", 0, 0, 0], ["Ge", "6g", 0.6283, 0, 0.25]], "relaxed_in": "r²SCAN", "starting_structure": "a calculated one from the Alexandria database"}, "ground_state": {"method": "r²SCAN", "program": "our DFT code", "energy_above_hull_meV_per_atom": 103, "magnetic_order": "ferromagnetic"}, "notes_on_the_results": {"notes": ["Within 1.5 eV of the Fermi level the density of states, per eV and atom and averaged over about 0.1 eV, is highest (1.70) at the lower end of that range. Within 1.5 eV of the Fermi level it is lowest (0.38) at the upper end of that range."]}, "run_times": {"this_property": ["Our DFT code, r²SCAN single point with density of states (18 atoms, 252 k-points, 1,694-point k-mesh for the density of states, spin-polarised): 98 s on 16 vCPUs (Intel Xeon)."]}}